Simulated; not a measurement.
{"formula": "Ni3Rh3S8", "space_group": "R-3m", "property": "dilute substitutional solute", "of": {"solute": "Pd"}, "method": {"name": "r²SCAN supercell, relaxed in a fixed cell and corrected for its strain", "program": "dft", "known_error": "In pure non-magnetic metals, plain r²SCAN missed 22 measured heats of solution by 0.13 eV on average and up to 0.5, 32 changes of volume by 0.6 Å³ and up to 3.8, with transition metals' the worst, and 18 bindings with a vacancy by 0.07 eV and up to 0.2, and all three heats at saturation were 0.3 to 0.7 eV too high; no compound was checked; no magnet was checked in this functional."}, "notes": ["One atom of Pd took the place of one of Ni or Rh or S in an antiferromagnetic supercell of 84 atoms that repeats every 11.7 Å, and the atoms were relaxed in the fixed cell. Each of five unlike sites was calculated.", "An element's sites are numbered in the order in which the structure lists them.", "The remaining notes are on the crystal's structure and ground state.", "Without a U, r²SCAN can turn an insulating sulfide or selenide with moments into a metal, as r²SCAN did GaV₄S₈ in our tests, though most such metals had no gap in HSE06 either."], "caution": "The crystal's structure or ground state is in some doubt; see the notes after the results.", "values": {"replaces": "Ni", "site": ["Ni", "3a", 0, 0, 0], "heat_of_solution_from_its_element_eV": -0.24, "chemical_potential_of_the_replaced_atom_for_that_heat_from_its_element_eV": -0.58, "heat_of_solution_at_saturation_eV": 0.29, "change_of_volume_Å3_per_solute_atom": 2.5}, "structure": {"cell": {"a": 6.834, "c": 16.586}, "sites": [["Ni", "3a", 0, 0, 0], ["Ni", "6c", 0, 0, 0.3758], ["Rh", "9d", 0.5, 0, 0.5], ["S", "6c", 0, 0, 0.2438], ["S", "18h", 0.1579, 0.8421, 0.0837]], "relaxed_in": "r²SCAN", "starting_structure": "a calculated one from the Alexandria database"}, "ground_state": {"method": "r²SCAN", "program": "dft", "energy_above_hull_meV_per_atom": 0, "magnetic_order": "antiferromagnetic"}, "notes_on_the_results": {"notes": ["Its heat of solution on Ni1 is −0.24 eV, counted from fcc Pd (space group Fm-3m, ferromagnetic in r²SCAN, unlike the real metal; the moments lower that metal by about 10 meV per Pd atom), so dissolving it gives off heat. That is for the growth of the host that favours the solute most, with a chemical potential, counted from the element at 0 K, of −0.58 eV for Ni, in equilibrium with solid Ni₂RhS₄ from the Materials Project and solid Rh₂S₃ from the Materials Project. The heat would be −0.17 eV on Rh, −0.11 eV on Ni2, 1.55 eV on S2 and 1.81 eV on S1, in the growth that favours each. So those differences needn't be site preferences. The Pd prefers the site of Ni1 to that of Rh by 0.07 eV where the host is grown poorest in Ni or Rh, and the site of Ni1 to that of Rh by 0.09 eV where it is poorest in S. At saturation the heat on Ni1 is 0.29 eV, with chemical potentials, counted from the elements at 0 K, of −0.53 eV for Pd and −0.58 eV for Ni, in equilibrium with solid Ni₂RhS₄ from the Materials Project, solid Rh₂S₃ from the Materials Project and solid NiPd₃S₄ from our own calculations. That heat depends on how stable solid NiPd₃S₄ really is, for which only a predicted structure was used. The higher the heat at saturation, the less dissolves.", "With the Pd on Ni1, relaxing moves the nearest atoms: 6 S by 0.09 Å outwards. The Pd stays on the site, and as nearest neighbours has 6 S at 2.41 Å. By the cell's stress and the host's bulk modulus, each atom of Pd would swell the crystal by 2.5 Å³, or 15% of a mean atom's volume. The Pd itself has next to no moment. The cell has a net moment of 0.44 μB.", "On Rh the Pd would change the volume by +0.6 Å³, and has 6 S at 2.40 Å. On Ni2 it would change the volume by +5.4 Å³, and has 4 S at 2.31 Å. On S2 it would change the volume by −0.3 Å³, and has 2 Ni at 2.45 to 2.52 Å and 2 Rh at 2.58 Å. On S1 it would change the volume by +3.3 Å³, and has 1 Ni at 2.47 Å and 3 Rh at 2.55 Å.", "No site between the atoms was calculated. Each cell was relaxed again after the Pd had been pushed 0.3 Å off its place, so that no symmetry could hold it. That gained no more than 0.02 eV. A lower form may still have been missed. Zero-point motion and the entropy of vibrations are left out.", "The remaining notes are on the crystal's structure and ground state.", "DFT often gives a metal weak moments that the real one lacks, so this one's may not be real."]}, "run_times": {"this_property": ["Choice of a supercell: 2 s on 16 vCPUs (AMD EPYC).", "r²SCAN single point, 17 runs (spin-polarised): from 1.7 min (28 atoms, 375 k-points) to 27 min (84 atoms, 5×5×5 k-mesh) on 16 vCPUs (Intel Xeon), summing to 2.0 h.", "r²SCAN single point (84 atoms, 5×5×5 k-mesh, spin-polarised): 18 min on 32 vCPUs (Intel Xeon).", "r²SCAN relaxation in a fixed cell, 15 runs (84 atoms, 18 k-points, spin-polarised): from 1.9 min (4 steps) to 11 min (7 steps) on 16 vCPUs (Intel Xeon), summing to 92 min.", "Together these used 65 vCPU-hours.", "Its runs, timed or not, include those on the perfect crystal, but not any shared ones behind its elements' energies and its competing phases."]}}